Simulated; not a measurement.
{"formula": "KNaCd3O4", "space_group": "Cm", "property": "electric field gradients and quadrupole couplings", "method": {"name": "r²SCAN", "program": "dft", "known_error": "In our tests on 74 crystals, 83 quadrupole couplings of various elements lay typically 10% from the measured ones, and within 25% four times in five, though small ones can be far off."}, "notes": ["The gradients are for atoms at rest. Vzz is the tensor's principal value of largest size. A coupling is the size of eQVzz/h, for the isotope's tabulated quadrupole moment Q (Stone, IAEA, INDC(NDS)-0833, 2021). A site's number counts its element's sites in the structure's order.", "The remaining notes are on the crystal's structure and ground state.", "The gap of an oxide of Zn, Cd, In or tetravalent Sn in r²SCAN is often half the real one."], "caution": "Some of these results are doubtful; see the notes after them.", "values": {"sites": {"K": {"Vzz_1e21_V_per_m2": 2.41, "asymmetry": 0.49, "isotope": "39K", "quadrupole_coupling_size_MHz": 3.51, "highest_NQR_line_MHz": 1.82}, "Na": {"Vzz_1e21_V_per_m2": 1.62, "asymmetry": 0.89, "Vzz_axis": "towards a neighbouring O", "isotope": "23Na", "quadrupole_coupling_size_MHz": 4.08, "highest_NQR_line_MHz": 2.29}, "Cd1": {"Vzz_1e21_V_per_m2": -10.8, "asymmetry": 0.96}, "Cd2": {"Vzz_1e21_V_per_m2": 15.6, "asymmetry": 0.22}, "Cd3": {"Vzz_1e21_V_per_m2": -4.98, "asymmetry": 0.63}, "O1": {"Vzz_1e21_V_per_m2": 3.48, "asymmetry": 0.82, "isotope": "17O", "quadrupole_coupling_size_MHz": 2.16, "highest_NQR_line_MHz": 0.587}, "O2": {"Vzz_1e21_V_per_m2": -2.7, "asymmetry": 0.11, "isotope": "17O", "quadrupole_coupling_size_MHz": 1.67, "highest_NQR_line_MHz": 0.5}, "O3": {"Vzz_1e21_V_per_m2": 10.5, "asymmetry": 0.12, "isotope": "17O", "quadrupole_coupling_size_MHz": 6.49, "highest_NQR_line_MHz": 1.94}, "O4": {"Vzz_1e21_V_per_m2": -2.64, "asymmetry": 0.6, "isotope": "17O", "quadrupole_coupling_size_MHz": 1.63, "highest_NQR_line_MHz": 0.462}}}, "structure": {"cell": {"a": 12.471, "b": 3.63, "c": 9.003, "beta": 132.45}, "sites": [["K", "2a", 0, 0, 0], ["Na", "2a", 0.1897, 0, 0.8315], ["Cd", "2a", 0.3976, 0, 0.5898], ["Cd", "2a", 0.6371, 0, 0.4558], ["Cd", "2a", 0.8221, 0, 0.186], ["O", "2a", 0.2391, 0, 0.6358], ["O", "2a", 0.4168, 0, 0.1686], ["O", "2a", 0.6056, 0, 0.8822], ["O", "2a", 0.7958, 0, 0.3999]], "relaxed_in": "r²SCAN", "starting_structure": "a calculated one, made by putting other elements into a structure from the Materials Project or the Crystallography Open Database and relaxing it with the learned potential PET-OMat"}, "ground_state": {"method": "r²SCAN", "program": "dft", "energy_above_hull_meV_per_atom": 19, "magnetic_order": "none"}, "notes_on_the_results": {"notes": ["Where the asymmetry is near 1, Vzz's sign and axis say little."]}, "run_times": {"this_property": ["r²SCAN single point with electric field gradients (9 atoms, 300 k-points): 41 s on 4 vCPUs (Intel Xeon)."]}}